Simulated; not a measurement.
{"formula": "LaTiO3", "space_group": "Pnma", "property": "a calculation that gave no result", "of": {"calculation": "a core-hole calculation", "settings": {"element": "La"}}, "method": {"name": "a core-hole calculation in r²SCAN, for the crystal as relaxed in r²SCAN+U (U = 1.4 eV on Ti)", "program": "VASP 6.6.1"}, "notes": ["The remaining notes are on the crystal's structure and ground state.", "r²SCAN+U can choose the wrong magnetic order, or give one to a crystal that really has none.", "A U can give moments to a compound with one d electron that really has none, as it does the metal SrVO₃, and VO₂, whose ions really pair."], "caution": "The crystal's structure or ground state is in some doubt; see the notes after the results.", "structure": {"cell": {"a": 5.637, "b": 7.963, "c": 5.621}, "sites": [["La", "4c", 0.0517, 0.25, 0.4922], ["Ti", "4a", 0, 0, 0], ["O", "4c", 0.4907, 0.25, 0.585], ["O", "8d", 0.1999, 0.5424, 0.7093]], "relaxed_in": "r²SCAN+U (U = 1.4 eV on Ti)", "starting_structure": "a measured one from the Crystallography Open Database"}, "ground_state": {"method": "r²SCAN+U", "program": "our DFT code", "energy_above_hull_meV_per_atom": 0, "magnetic_order": "antiferromagnetic"}, "notes_on_the_results": {"notes": ["The electrons did not reach self-consistency.", "The remaining notes are on the crystal's structure and ground state.", "The lowest calculated mixture of competing phases rests on the fitted energy of Ti, with which that metal's compounds are usually off by 0.1 eV for each of its atoms, and seldom by over 0.3. Alloys and other metal-rich compounds of Ti are left out in r²SCAN+U, and one of them might lower the mixture."]}, "run_times": {"this_calculation": ["VASP, r²SCAN ground state with its core levels (20 atoms, 150 k-points, spin-polarised): 53 min on 16 vCPUs (AMD EPYC).", "VASP, r²SCAN ΔSCF core-level binding energy from a ground state and a core-hole run, with its SCF unconverged (80 atoms, 2×2×2 k-mesh, spin-polarised): 4.6 h on 16 vCPUs (AMD EPYC).", "Together these used 88 vCPU-hours."]}}